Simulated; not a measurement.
{"subject": "A step of wet etching: the Si–C bond of Si(OH)₂–CH₂ in the ring Si(OH)₂CH₂(SiH₂CH₂), attacked in water by H₃O⁺ (hydrolysis), with 3 further water molecules", "context": "The cluster is a free molecule that stands for one site of SiC or SiCO, with no lattice to hold it. The etchant is met in acid baths. Clusters and etchants are crossed systematically, so this needn't be a workable etch, and one step's rate isn't a film's etch rate.", "cluster_smiles": "O[Si:1]1(O)C[SiH2][CH2:2]1", "etchant_smiles": "[OH3+:3]", "numbered_atoms": "1 is the centre, 2 leaves it, and 3 or an atom like it attacks. Protons on N, O, S and halogens are free to move, so the names are of the starting forms.", "total_charge": 1, "method": {"search": "A learned potential (OrbMol-v2), with a correction for the solvent that we fitted to DFT, searched at random for the complexes, intermediates and saddles, with protons passing directly or by way of the other molecules. It kept only paths on which the named etchant breaks the named bond, though a water may bind the centre too, and which leave the cluster's other bonds whole. So an attack by another of the molecules, on another bond or on a capping group may be faster. Most of that search ran on a quicker network that we taught to copy the potential, which then refined the lowest. All structures are closed shells, so no path by way of radicals, or of the solid's own electrons and holes, was searched.", "structures_and_vibrations": "B3LYP-D4 in PySCF, in a C-PCM continuum of water with SMD's radii (but at least 2 Å for metals), then converged the lowest candidates, followed each saddle downhill to both its ends by relaxations in short steps, and gave the vibrations, by differences of its forces. Its basis is def2-SVP on H to F, and def2-TZVP on heavier atoms without the main groups' f functions, with diffuse functions on N, chalcogens and halogens. Every structure, vibration and energy here is from DFT or beyond. ", "energies": "Final energies are single points by PySCF, in the def2-TZVPD basis with density fitting, in SMD's continuum of water at 25 °C, with SMD18's radii for Br and I and at least 2 Å for each metal. Elements past Kr have def2's scalar-relativistic core potentials, and there is no other relativity, no spin–orbit coupling and no counterpoise correction. The second continuum is C-PCM, with 1.2 times the van der Waals radii (1.32 Å for H, and at least 2.4 Å for metals) and no surface tensions. The values in a vacuum are on the same structures. There most ions with two or more negative charges don't bind their last electrons, which only the basis holds in. CCSD(T) is a composite estimate of its basis limit in a vacuum, with ωB97M-V's solvation energy added: Hartree–Fock in quadruple zeta, MP2's correlation extrapolated from triple and quadruple zeta (both by PySCF), and Psi4's DLPNO-CCSD(T) less its local MP2 in triple zeta, with its normal cut-offs, but for a tight one on pairs and looser ones on triples. The bases are jun-cc-pV(n+d)Z for H, B to F and Al to Cl, cc-pwCVnZ for the d block, and aug-cc-pwCVnZ less its highest diffuse shell for the heavier p block, with core potentials from Cu on. The d block's outer cores and the heavier p block's d shells are correlated, and other cores are frozen. On 14 small reactions of ours, the local approximation was 0.014 eV (0.6% of their mean size) from canonical CCSD(T) on average, and at most 0.04 eV (3%), and bound every complex a little too weakly.", "charges_and_bond_orders": "Charges, Wiberg's bond orders (both in intrinsic atomic orbitals) and frontier levels are ωB97M-V's in SMD. Atoms are numbered by their lines in that point's own structure, and angles are in degrees.", "free_energies": "A free energy adds to each method's energy the zero-point and thermal terms of a rigid rotor and harmonic oscillator, with Grimme's free-rotor entropy for soft modes, at 1 mol/L. Each state is the lowest arrangement that was found for it, with no symmetry number or entropy of conformers, so values are for one bond. Changes of conformer and of hydrogen bonds, the moves of protons away from an intermediate's centre or within the reactants' and products' complexes, and a metal's uptake of water are all taken to be fast.", "barriers_and_rates": "The barrier is the largest rise in free energy along the path, from the separate reactants, their complex, or any intermediate that is reached before that rise's top. B3LYP-D4, with estimated thermal terms, judges which minima off the path are so reached. But where such a minimum seemed deep enough to raise the barrier, and its way in lay within about 30 kJ/mol of that top, ωB97M-V at 25 °C settles it for all methods. Every method's barrier is along the path that is lowest by ωB97M-V, which needn't be its own lowest. Rates are Eyring's, with no tunnelling or recrossing. The continuum is that of pure water at 25 °C at every temperature, which is a rough stand-in for a hot or concentrated bath, and its own entropy is counted in the energy. Bringing molecules together costs a gas's entropy here, so a barrier from the separate reactants probably grows too fast with temperature, by roughly 15 kJ/mol in 100 K, and these rates give no reliable activation energy."}, "known_errors": "These calculations missed their check against measurements, in every method. On 31 measured rates of molecules in water, ωB97M-V's barriers are 13 kJ/mol (17%) off on average, which is over a hundredfold in rate. It orders 49 of 53 clearly different pairs of molecules' rates rightly, but its differences are about as far off as the measured ones are large. Against 19 etch rates of Si, Ge and their compounds, each taken as one site's barrier, it's 27 kJ/mol (30%) off, and orders only 16 of 21 clear pairs rightly, so it doesn't predict selectivities. Its 22 activation energies are 30 kJ/mol (51%) too low on average. No molecule tested an oxidation, fluoride's attack on Si, or any bond of Si or Ge but Si–O, and nothing tested HfO₂, ZrO₂, a low-k film or any III–V compound but AlN. H₃O⁺ has to stay beside the bond, and one of its own few waters attacks, so its barrier is probably higher than in a bath. Water's own path also runs in such a bath, so a barrier above water's doesn't mean that this etchant slows the step. In our own tests, three new searches in place of the one, with an earlier and less thorough way of following them up, moved 102 barriers by 4 kJ/mol (6%) on average, 13 of them by over 10, and by at most 26. Converging and vibrating the structures again in a triple-zeta basis on every atom moved 21 smaller cases' barriers by 1.2 kJ/mol (1.4%) on average, and by at most 4. The forces leave out the grid's response. Adding it, on a finer grid, moved 34 structures' free energies by 0.3 kJ/mol on average (0.4% of a typical barrier), and by at most 3.", "separate_reactants": {"about": "The zero of every level is the cluster alone at 1 mol/L, and the etchant together with its waters at 1 mol/L, each in the continuum.", "cluster": {"centre": "Si2", "centre's_charge": 1.72, "centre's_neighbours": [{"atoms": "Si2–C6", "group": "CH₂(Si), which leaves", "length_ang": 1.874, "bond_order": 0.78, "charge": -1.14}, {"atoms": "Si2–O1", "group": "OH", "length_ang": 1.655, "bond_order": 0.76, "charge": -0.9, "hydrogen_bonds_accepted": 0, "angle_from_the_leaving_atom": 110}, {"atoms": "Si2–O3", "group": "OH", "length_ang": 1.656, "bond_order": 0.76, "charge": -0.91, "hydrogen_bonds_accepted": 0, "angle_from_the_leaving_atom": 115}, {"atoms": "Si2–C4", "group": "CH₂(Si)", "length_ang": 1.874, "bond_order": 0.78, "charge": -1.14, "angle_from_the_leaving_atom": 94}], "highest_filled_eV": -10.122, "lowest_empty_eV": 0.829}, "etchant_with_its_waters": {"molecules": "H₃O⁺ + 3 H₂O", "highest_filled_eV": -12.24, "imaginary_modes_counted_as_real_per_cm": ["30i"]}}, "mechanism": "direct: no adduct of the new group was found to lie on the path", "lowest_path_found": [{"point": "the reactants' complex", "molecules": "Si₂C₂H₈O₂ + H₃O⁺ + 3 H₂O", "energy_without_thermal_terms_by_ωB97M-V_kJ_per_mol": -35.3, "centre": "Si2", "centre's_charge": 1.72, "centre's_neighbours": [{"atoms": "Si2–C6", "group": "CH₂(Si), which leaves", "length_ang": 1.873, "bond_order": 0.79, "charge": -1.13}, {"atoms": "Si2–O1", "group": "OH", "length_ang": 1.673, "bond_order": 0.7, "charge": -0.85, "hydrogen_bonds_accepted": 1, "angle_from_the_leaving_atom": 116}, {"atoms": "Si2–O3", "group": "OH", "length_ang": 1.647, "bond_order": 0.78, "charge": -0.89, "hydrogen_bonds_accepted": 1, "angle_from_the_leaving_atom": 114}, {"atoms": "Si2–C4", "group": "CH₂(Si)", "length_ang": 1.868, "bond_order": 0.8, "charge": -1.13, "angle_from_the_leaving_atom": 93}]}, {"point": "saddle 1", "what": "Between the two ends of its descents, Si2–O8 forms, Si2–C6 breaks and H23 moves from O8 to C6.", "unstable_mode_per_cm": "696i", "that_mode_mostly_changes": ["O8–H23", "C6–H23"], "free_energy_at_25_C_kJ_per_mol": {"ωB97M-V": 115.4, "PBE0-D3(BJ)": 107.2, "r²SCAN-D4": 98.1, "LC-ωPBE-D3(BJ)": 117.2, "CCSD(T)": 122.3, "ωB97M-V in C-PCM": 111.8}, "energy_without_thermal_terms_by_ωB97M-V_kJ_per_mol": 54.8, "centre": "Si2", "centre's_charge": 1.77, "centre's_neighbours": [{"atoms": "Si2–C6", "group": "CH₃(Si), which leaves", "length_ang": 2.013, "bond_order": 0.48, "charge": -1.13}, {"atoms": "Si2–O1", "group": "OH", "length_ang": 1.621, "bond_order": 0.83, "charge": -0.91, "hydrogen_bonds_accepted": 0, "angle_from_the_leaving_atom": 109}, {"atoms": "Si2–O3", "group": "OH", "length_ang": 1.616, "bond_order": 0.84, "charge": -0.91, "hydrogen_bonds_accepted": 0, "angle_from_the_leaving_atom": 108}, {"atoms": "Si2–C4", "group": "CH₂(Si)", "length_ang": 1.844, "bond_order": 0.81, "charge": -1.13, "angle_from_the_leaving_atom": 95}, {"atoms": "Si2–O8", "group": "OH₂", "length_ang": 3.265, "bond_order": 0, "charge": -0.72, "hydrogen_bonds_accepted": 1, "angle_from_the_leaving_atom": 55}], "other_changing_bonds": [{"atoms": "C6–H23", "length_ang": 1.267, "bond_order": 0.52}, {"atoms": "O8–H23", "length_ang": 1.424, "bond_order": 0.26}], "other_imaginary_modes_counted_as_real_per_cm": ["13i"]}, {"point": "the products' complex", "molecules": "Si₂C₂H₁₀O₃ + H₃O⁺ + 2 H₂O", "energy_without_thermal_terms_by_ωB97M-V_kJ_per_mol": -197.6, "centre": "Si2", "centre's_charge": 1.86, "centre's_neighbours": [{"atoms": "Si2–C6", "group": "CH₃(Si), which leaves", "length_ang": 3.779, "bond_order": 0, "charge": -0.89}, {"atoms": "Si2–O1", "group": "OH", "length_ang": 1.653, "bond_order": 0.72, "charge": -0.88, "hydrogen_bonds_accepted": 1}, {"atoms": "Si2–O3", "group": "OH", "length_ang": 1.641, "bond_order": 0.79, "charge": -0.9, "hydrogen_bonds_accepted": 0}, {"atoms": "Si2–C4", "group": "CH₂(Si)", "length_ang": 1.837, "bond_order": 0.79, "charge": -1.15}, {"atoms": "Si2–O7", "group": "OH", "length_ang": 1.663, "bond_order": 0.69, "charge": -0.86, "hydrogen_bonds_accepted": 1}]}], "barrier": {"range_over_the_methods_kJ_per_mol": 24.2, "that_range_as_percent_of_ωB97M-V's_barrier": 21, "by_ωB97M-V_it_runs": "from the separate reactants to saddle 1", "its_parts_by_ωB97M-V_kJ_per_mol": {"energy_in_a_vacuum": -4.3, "the_continuum": 59.1, "zero_point_energy": 3.1, "thermal_enthalpy": -4.0, "minus_T_times_entropy": 61.5}, "the_same_rise_by_the_structures'_B3LYP-D4_kJ_per_mol": 111.1}, "rates": [{"celsius": 25, "barrier_by_ωB97M-V_kJ_per_mol": 115.4, "log10_of_the_rate_per_second_with_1_mol_per_L_of_etchant": {"ωB97M-V": -7.4, "PBE0-D3(BJ)": -6.0, "r²SCAN-D4": -4.4, "LC-ωPBE-D3(BJ)": -7.7, "CCSD(T)": -8.6, "ωB97M-V in C-PCM": -6.8}, "log10_of_the_dilute_rate_constant_from_the_separate_reactants_by_ωB97M-V_L_per_mol_s": -7.4}, {"celsius": 80, "barrier_by_ωB97M-V_kJ_per_mol": 126.3, "log10_of_the_rate_per_second_with_1_mol_per_L_of_etchant": {"ωB97M-V": -5.8, "PBE0-D3(BJ)": -4.6, "r²SCAN-D4": -3.3, "LC-ωPBE-D3(BJ)": -6.1, "CCSD(T)": -6.8, "ωB97M-V in C-PCM": -5.3}}, {"celsius": 160, "barrier_by_ωB97M-V_kJ_per_mol": 142.1, "log10_of_the_rate_per_second_with_1_mol_per_L_of_etchant": {"ωB97M-V": -4.2, "PBE0-D3(BJ)": -3.2, "r²SCAN-D4": -2.1, "LC-ωPBE-D3(BJ)": -4.4, "CCSD(T)": -5.0, "ωB97M-V in C-PCM": -3.7}}], "another_path": {"mechanism": "dissociative: the bond breaks before the new group binds", "points": ["the reactants' complex", {"point": "saddle 2", "what": "Between the two ends of its descents, Si2–C6 breaks and H23 moves from O8 to C6.", "unstable_mode_per_cm": "744i", "that_mode_mostly_changes": ["O8–H23", "C6–H23"], "free_energy_at_25_C_kJ_per_mol": {"ωB97M-V": 115.7, "PBE0-D3(BJ)": 106.3, "r²SCAN-D4": 98.0, "LC-ωPBE-D3(BJ)": 116.9, "CCSD(T)": 122.4, "ωB97M-V in C-PCM": 111.1}, "energy_without_thermal_terms_by_ωB97M-V_kJ_per_mol": 51.5, "centre": "Si2", "centre's_charge": 1.76, "centre's_neighbours": [{"atoms": "Si2–C6", "group": "CH₃(Si), which leaves", "length_ang": 2.008, "bond_order": 0.49, "charge": -1.13}, {"atoms": "Si2–O1", "group": "OH", "length_ang": 1.618, "bond_order": 0.84, "charge": -0.91, "hydrogen_bonds_accepted": 0, "angle_from_the_leaving_atom": 108}, {"atoms": "Si2–O3", "group": "OH", "length_ang": 1.618, "bond_order": 0.84, "charge": -0.91, "hydrogen_bonds_accepted": 0, "angle_from_the_leaving_atom": 108}, {"atoms": "Si2–C4", "group": "CH₂(Si)", "length_ang": 1.843, "bond_order": 0.82, "charge": -1.13, "angle_from_the_leaving_atom": 95}], "other_changing_bonds": [{"atoms": "C6–H23", "length_ang": 1.274, "bond_order": 0.51}, {"atoms": "O8–H23", "length_ang": 1.415, "bond_order": 0.26}], "other_imaginary_modes_counted_as_real_per_cm": ["25i"]}, {"point": "intermediate 1", "what": "an intermediate with the bond broken and nothing in its place", "molecules": "Si₂C₂H₉O₂⁺ + 4 H₂O", "free_energy_at_25_C_kJ_per_mol": {"ωB97M-V": 44.6, "PBE0-D3(BJ)": 43.0, "r²SCAN-D4": 32.9, "LC-ωPBE-D3(BJ)": 51.4, "CCSD(T)": 48.8, "ωB97M-V in C-PCM": 37.3}, "energy_without_thermal_terms_by_ωB97M-V_kJ_per_mol": -13.2, "centre": "Si2", "centre's_charge": 1.85, "centre's_neighbours": [{"atoms": "Si2–C6", "group": "CH₃(Si), which leaves", "length_ang": 3.699, "bond_order": 0, "charge": -0.9}, {"atoms": "Si2–O1", "group": "OH", "length_ang": 1.572, "bond_order": 1.02, "charge": -0.9, "hydrogen_bonds_accepted": 0, "angle_from_the_leaving_atom": 124}, {"atoms": "Si2–O3", "group": "OH", "length_ang": 1.572, "bond_order": 1.02, "charge": -0.9, "hydrogen_bonds_accepted": 0, "angle_from_the_leaving_atom": 87}, {"atoms": "Si2–C4", "group": "CH₂(Si)", "length_ang": 1.803, "bond_order": 0.93, "charge": -1.12, "angle_from_the_leaving_atom": 57}]}, {"point": "held point 1", "what": "No lower saddle was found for this part, in which Si2–O8 forms. In its place this is the structure relaxed with Si2–O8 held apart, from which DFT falls to the bonded side when it's let go.", "force_left_on_that_bond_eV_per_ang": 0.07, "free_energy_at_25_C_kJ_per_mol": {"ωB97M-V": 47.0, "PBE0-D3(BJ)": 46.4, "r²SCAN-D4": 37.1, "LC-ωPBE-D3(BJ)": 53.0, "CCSD(T)": 50.6, "ωB97M-V in C-PCM": 37.0}, "energy_without_thermal_terms_by_ωB97M-V_kJ_per_mol": -6.2, "centre": "Si2", "centre's_charge": 1.85, "centre's_neighbours": [{"atoms": "Si2–C6", "group": "CH₃(Si), which leaves", "length_ang": 3.672, "bond_order": 0, "charge": -0.9}, {"atoms": "Si2–O1", "group": "OH", "length_ang": 1.571, "bond_order": 1.01, "charge": -0.89, "hydrogen_bonds_accepted": 0, "angle_from_the_leaving_atom": 88}, {"atoms": "Si2–O3", "group": "OH", "length_ang": 1.571, "bond_order": 1.01, "charge": -0.89, "hydrogen_bonds_accepted": 0, "angle_from_the_leaving_atom": 122}, {"atoms": "Si2–C4", "group": "CH₂(Si)", "length_ang": 1.801, "bond_order": 0.93, "charge": -1.12, "angle_from_the_leaving_atom": 57}, {"atoms": "Si2–O8", "group": "OH₂", "length_ang": 3.768, "bond_order": 0, "charge": -0.76, "hydrogen_bonds_accepted": 1, "angle_from_the_leaving_atom": 159}], "other_imaginary_modes_counted_as_real_per_cm": ["16i"]}, "the products' complex"], "barrier_at_25_C_kJ_per_mol": {"ωB97M-V": 115.7, "PBE0-D3(BJ)": 106.3, "r²SCAN-D4": 98.0, "LC-ωPBE-D3(BJ)": 116.9, "CCSD(T)": 122.4, "ωB97M-V in C-PCM": 111.1}}, "net_reaction": {"about": "That bond's reaction with the neutral reagent, between separate molecules in the continuum with no explicit water, each at 1 mol/L but for water, which is pure. Against eight measured equilibria, ωB97M-V's net reactions are 28 kJ/mol (109%) too favourable for the four in which HF replaces a borate's OH, and 6 (47%) off on average for the rest.", "smiles": "O + O[Si]1(O)C[SiH2]C1 >> C[SiH2]C[Si](O)(O)O", "free_energy_at_25_C_kJ_per_mol": {"ωB97M-V": -151.0, "PBE0-D3(BJ)": -143.6, "r²SCAN-D4": -154.5, "LC-ωPBE-D3(BJ)": -149.1, "CCSD(T)": -150.7, "ωB97M-V in C-PCM": -151.0}, "energy_without_thermal_terms_by_ωB97M-V_kJ_per_mol": -186.7}, "other_saddles_or_held_points": {"about": "These are the structures' own B3LYP-D4 energies, with no thermal terms, above the reactants' complex. None is on the paths above.", "list": [{"between": ["intermediate 1", "an intermediate with the bond broken and nothing in its place"], "is_a_saddle": true, "energy_kJ_per_mol": 11.7, "changing_bonds_ang": ["O–H 1.20", "O–H 1.22"]}, {"between": ["the reactants' complex", "an intermediate with the bond broken and nothing in its place"], "is_a_saddle": true, "energy_kJ_per_mol": 99.5, "changing_bonds_ang": ["Si–C 1.99", "C–H 1.31", "O–H 1.36"]}]}, "starts_in_the_search": 9483, "series": ["Si(OH)₂ in a ring of CH₂ and SiH₂, in which what changes is the ring's size", "Si(OH)₂–CH₂ in the ring Si(OH)₂CH₂(SiH₂CH₂) with each etchant"], "structures_ang": {"the separate cluster": ["O -1.714 1.531 0.023", "Si -0.494 0.537 -0.489", "O -0.257 0.656 -2.123", "C -0.641 -1.275 -0.031", "Si 0.983 -1.063 0.940", "C 1.034 0.803 0.562", "H -2.599 1.409 -0.355", "H 0.000 1.516 -2.490", "H -1.506 -1.510 0.609", "H -0.609 -1.992 -0.866", "H 0.877 -1.388 2.385", "H 2.122 -1.815 0.354", "H 0.872 1.437 1.448", "H 1.932 1.156 0.031"], "the reactants' complex": ["O -0.043 -1.499 -0.805", "Si -0.722 0.023 -0.945", "O -0.468 0.733 0.518", "C -2.524 0.118 -1.427", "Si -2.015 1.457 -2.683", "C -0.174 1.050 -2.412", "O 0.832 -2.306 1.534", "O -0.803 -0.796 2.802", "O 2.069 1.484 1.136", "O 3.020 -1.036 1.706", "H -0.070 -2.113 -1.556", "H 0.449 1.050 0.732", "H -2.872 -0.796 -1.938", "H -3.250 0.388 -0.646", "H -2.509 1.241 -4.066", "H -2.373 2.828 -2.240", "H 0.227 0.433 -3.235", "H 0.518 1.884 -2.224", "H 0.166 -1.796 2.130", "H 2.115 2.116 1.872", "H 0.526 -2.101 0.595", "H -1.698 -1.150 2.922", "H -0.865 -0.156 2.054", "H 2.532 1.919 0.401", "H 2.762 -0.095 1.547", "H 3.424 -1.054 2.588", "H 1.748 -1.825 1.642"], "saddle 1": ["O 1.344 1.699 0.136", "Si -0.200 1.385 0.519", "O -0.451 0.179 1.565", "C -1.179 2.901 0.892", "Si -2.170 2.583 -0.664", "C -1.211 0.948 -1.167", "O 1.178 -1.927 1.671", "O 0.528 -1.043 -1.539", "O -0.260 -3.316 -0.204", "O 2.782 -0.558 -0.065", "H 1.991 0.950 0.049", "H 0.151 -0.616 1.629", "H -1.761 2.843 1.824", "H -0.593 3.833 0.876", "H -1.992 3.573 -1.745", "H -3.590 2.232 -0.466", "H -2.016 0.194 -1.180", "H -0.918 1.220 -2.196", "H 0.708 -2.582 1.102", "H 1.314 -2.353 2.531", "H -1.204 -3.428 -0.010", "H 1.445 -0.929 -1.193", "H -0.313 0.055 -1.201", "H 0.025 -4.161 -0.588", "H 2.463 -1.127 0.674", "H 0.188 -1.864 -1.104", "H 3.739 -0.691 -0.145"], "the products' complex": ["O -1.463 -1.382 -0.795", "Si -1.457 -1.148 0.842", "O -2.713 -1.912 1.570", "C 0.093 -1.713 1.650", "Si 1.683 -0.793 1.243", "C 2.013 -0.720 -0.594", "O -1.671 0.500 0.905", "O -0.739 2.194 -0.865", "O -0.879 0.492 -2.739", "O 1.698 2.841 -0.349", "H -1.885 0.907 1.759", "H -1.636 0.628 -3.331", "H 0.240 -2.777 1.388", "H -0.055 -1.679 2.744", "H 2.809 -1.471 1.942", "H 1.600 0.591 1.792", "H 2.992 -0.257 -0.797", "H 2.012 -1.733 -1.030", "H 0.232 2.448 -0.656", "H -1.080 1.609 -0.119", "H -1.306 -2.278 -1.131", "H -0.763 1.583 -1.702", "H 1.240 -0.126 -1.105", "H -3.615 -1.761 1.245", "H -1.132 -0.257 -2.149", "H 1.796 3.795 -0.195", "H 1.987 2.421 0.479"], "saddle 2": ["O -0.492 -0.688 1.549", "Si -0.009 -1.413 0.186", "O -0.785 -1.044 -1.185", "C 0.220 -3.229 0.397", "Si 2.061 -2.957 0.174", "C 1.941 -1.013 -0.080", "O -2.636 2.722 -0.069", "O 1.175 1.537 -0.331", "O -1.026 1.513 -1.942", "O -0.632 1.981 1.657", "H -0.575 0.301 1.638", "H -0.913 -0.109 -1.504", "H -0.065 -3.613 1.388", "H -0.245 -3.840 -0.391", "H 2.893 -3.211 1.367", "H 2.652 -3.541 -1.046", "H 2.615 -0.655 0.716", "H 2.412 -0.898 -1.071", "H -3.503 2.312 0.084", "H 0.522 1.650 -1.065", "H -2.820 3.670 -0.170", "H 0.684 1.848 0.469", "H 1.446 0.156 -0.180", "H -1.213 1.753 -2.862", "H -1.684 1.991 -1.381", "H -0.616 2.455 2.503", "H -1.409 2.321 1.150"], "intermediate 1": ["O 1.203 0.060 1.197", "Si 0.839 0.905 -0.077", "O -0.642 1.114 -0.560", "C 2.179 1.608 -1.058", "Si 2.930 0.450 -2.373", "C 1.610 -0.171 -3.532", "O -0.408 -1.097 2.688", "O -1.954 -2.463 0.837", "O -2.277 0.890 3.166", "O -2.673 0.190 0.517", "H -0.932 -1.687 2.096", "H -1.936 1.782 3.340", "H 1.792 2.500 -1.579", "H 2.990 1.911 -0.373", "H 3.593 -0.673 -1.662", "H 3.963 1.241 -3.086", "H 1.093 0.672 -4.018", "H 2.052 -0.806 -4.316", "H -2.603 -3.130 1.112", "H -1.050 -0.406 2.977", "H 0.510 -0.438 1.844", "H -1.472 -2.863 0.095", "H 0.859 -0.770 -2.991", "H -2.980 0.752 3.822", "H -2.641 0.495 1.455", "H -1.521 0.716 -0.094", "H -2.524 -0.784 0.572"], "held point 1": ["O 0.253 -0.476 1.124", "Si -0.110 -0.600 -0.399", "O -0.681 0.593 -1.247", "C 0.065 -2.206 -1.196", "Si -1.511 -3.279 -1.230", "C -2.190 -3.492 0.492", "O 0.196 1.576 2.554", "O 2.933 1.614 -0.585", "O 1.299 3.282 0.788", "O -1.026 2.962 -0.528", "H 0.222 0.384 1.731", "H 1.972 2.750 0.289", "H 0.387 -2.043 -2.238", "H 0.845 -2.771 -0.659", "H -2.495 -2.609 -2.117", "H -1.123 -4.575 -1.837", "H -1.433 -3.941 1.155", "H -2.492 -2.521 0.920", "H 3.254 1.939 -1.441", "H 0.646 2.279 2.014", "H 0.740 1.460 3.349", "H 3.734 1.335 -0.112", "H -3.076 -4.148 0.481", "H 1.718 4.128 1.009", "H -1.111 3.549 -1.296", "H -0.181 3.221 -0.075", "H -0.836 1.591 -0.946"]}, "run_times": ["search by a learned potential (OrbMol-v2) plus a model of solvation (27 atoms): 1,032 s on 32 vCPUs (Intel Xeon).", "convergence of saddles, with the descents to their ends, by B3LYP-D4 in C-PCM water, in PySCF, 5 runs (27 atoms): 279 to 1,347 s each on 8 vCPUs (AMD EPYC).", "relaxation of the lowest candidates by B3LYP-D4 in C-PCM water, in PySCF, 4 runs (27 atoms): 143 to 463 s each on 8 vCPUs (AMD EPYC).", "vibrations by B3LYP-D4 in C-PCM water, in PySCF, 7 runs (17 to 27 atoms): 196 to 922 s each on 16 vCPUs (AMD EPYC, Intel Xeon).", "def2-TZVPD single points in PySCF, in four functionals in SMD water, and in ωB97M-V also in C-PCM and a vacuum, 14 runs (3 to 27 atoms): 18 to 1,110 s each on 4 vCPUs (AMD EPYC, Intel Xeon).", "search by a learned potential (OrbMol-v2) plus a model of solvation, 3 runs (13 to 17 atoms): 102 to 310 s each on 16 vCPUs (AMD EPYC, Intel Xeon).", "relaxation of the lowest candidates by B3LYP-D4 in C-PCM water, in PySCF, 4 runs (3 to 17 atoms): 17 to 201 s each on 4 vCPUs (AMD EPYC, Intel Xeon).", "vibrations by B3LYP-D4 in C-PCM water, in PySCF, 3 runs (3 to 14 atoms): 7 to 209 s each on 4 vCPUs (AMD EPYC, Intel Xeon).", "search by a learned potential (OrbMol-v2) plus a model of solvation (3 atoms): 10 s on 4 vCPUs (AMD EPYC)."]}